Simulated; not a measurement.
{"formula": "Ba2HfS4", "space_group": "I4/mmm", "property": "lattice thermal conductivity", "of": {"temperature_K": 300}, "method": {"name": "the phonons' Boltzmann equation with three-phonon, four-phonon and isotope scattering, and wave-like tunnelling between branches, on forces from r²SCAN+rVV10", "program": "The DFT code, phono3py 4.13 and FourPhonon 1.3, with our own scripts for the force constants", "known_error": "In our tests near 300 K, some in PBEsol, crystals that were too anharmonic for this method or had imaginary modes came out at 0.3 to 4 times the measured value."}, "notes": ["The crystal is taken as perfectly ordered, and any mixing of its elements on one kind of site, as in a solid solution, would usually lower the conductivity, and greatly if their masses differ widely.", "An element's sites are numbered in the order in which the structure lists them.", "Wavevectors q are in the reciprocal axes of the conventional cell.", "The values leave out spin–orbit coupling.", "The remaining notes are on the crystal's structure and ground state.", "The gap in r²SCAN+rVV10 is typically 20 to 30% too narrow, by our tests."], "caution": "Some of these results are doubtful; see the notes after them.", "values": {"conductivity_W_per_m_K": null}, "structure": {"cell": {"a": 4.924, "c": 15.735}, "sites": [["Ba", "4e", 0, 0, 0.3579], ["Hf", "2a", 0, 0, 0], ["S", "4c", 0, 0.5, 0], ["S", "4e", 0, 0, 0.1626]], "relaxed_in": "r²SCAN+rVV10", "starting_structure": "a calculated one from the Materials Project"}, "ground_state": {"method": "r²SCAN+rVV10", "program": "dft", "energy_above_hull_meV_per_atom": 1, "magnetic_order": "none"}, "notes_on_the_results": {"notes": ["The conductivity isn't settled, since at 300 K the calculated widths of its phonons are on average 8.2% of their frequencies, and we trust this perturbation theory only up to 8%. The fitted force constants give no imaginary phonon.", "The solution itself came to 1.42 W/(m K), as a mean over directions. That and the figures below may be far off, and count as no values. In our tests, crystals that were too anharmonic mostly came out at 0.4 to 0.9 times their measured conductivities, but CuI at 4 times. The force constants were fitted to the forces in 98 randomly displaced supercells, with Born charges found by perturbation theory with r²SCAN.", "By direction, the solution came to 1.52 W/(m K) in the plane of a and b, and 1.23 along c.", "The heat capacity is 1.42 MJ/(m³ K). In displacements as large as classical thermal motion's, the cubic forces are 18% of the harmonic ones. The strongest bonds set that figure, which says little of a loosely held atom. Over all the modes, most of which carry little heat, the phonons' widths are on average 8.2% of their frequencies. Four-phonon collisions make 19% of the scattering of those that carry the heat.", "Half of the heat is carried by phonons below 44 cm⁻¹, and nine tenths below 197, in a spectrum that reaches 473 and whose widest gap runs from 229 to 268. Half is carried by free paths of over 7.3 nm, in modes that hold 1.2% of the heat capacity. Half is carried by phonons that are faster than 2.3 km/s, and half by those that live longer than 3.2 ps. These medians follow whichever modes still carry the heat, so more scattering can raise them.", "By frequency, in steps of 50 cm⁻¹ from zero, the shares of the heat are 54, 14, 11, 11, 1 and 4%, with 4% above 300. By branch, counted from the lowest at each wavevector, the first 6 carry 19, 17, 20, 1, 2 and 2%, and the other 15 together 38%.", "These are the 8 modes with the largest shares of the heat on this mesh of 1,690 wavevectors, each with its number of equivalent wavevectors, its frequency, speed and lifetime, and their joint share: branch 3 at q = (1/13, 0, 1/5), ×8, 30 cm⁻¹, 4.3 km/s, 21 ps, 5.5%; branch 3 at q = (1/13, 0, 0), ×4, 26 cm⁻¹, 4.6 km/s, 23 ps, 4.2%; branch 1 at q = (1/13, 0, 0), ×4, 11 cm⁻¹, 2.2 km/s, 75 ps, 3.1%; branch 3 at q = (0, 0, 1/5), ×2, 21 cm⁻¹, 4.8 km/s, 37 ps, 2.9%; branch 1 at q = (0, 0, 1/5), ×2, 9 cm⁻¹, 2.1 km/s, 200 ps, 2.8%; branch 2 at q = (0, 0, 1/5), ×2, 9 cm⁻¹, 2.1 km/s, 200 ps, 2.8%; branch 2 at q = (1/13, 0, 1/5), ×8, 20 cm⁻¹, 2.9 km/s, 17 ps, 2.0%; branch 3 at q = (1/13, 0, 2/5), ×8, 44 cm⁻¹, 4.0 km/s, 11 ps, 1.9%. The modes nearest Γ also stand for the longer waves that the mesh misses, so their shares, and those of the lowest frequencies, depend on the mesh. The four-phonon rates are sampled at random, so the lifetime and share of a mode that is scattered mostly that way can be far off.", "It would be 22% higher without four-phonon scattering, 1% higher with one isotope of each element, and 1% lower by relaxation times, which treat every collision as resisting the flow. Tunnelling between modes gives 18% of it, or 0.25 W/(m K), which is left out of the shares of the heat above. Our own correction for the longest sound waves, which phono3py's mesh samples poorly, gives 9% of the conductivity. In grains of 100 nm, whose walls scatter every phonon, it is 1.15 W/(m K), or 81% as much. Of the heat in those grains, tunnelling aside, half is carried below 79 cm⁻¹ and nine tenths below 282, and the lowest three branches carry 44%. With the bulk crystal's tunnelling, the conductivity within such a grain is 1.29 W/(m K) along a, 1.29 along b and 0.85 along c. Tunnelling isn't calculated again for the mean values without four-phonon scattering, with one isotope of each element and in grains, but is held at 0.25 W/(m K).", "By the fitted force constants, the lowest optical mode at Γ is 61 cm⁻¹, moving the atoms mostly perpendicular to c, with 100% of its kinetic energy on Ba; and the lowest mode of the waves that double the cell, at q = (1/2, 1/2, 0), is 14 cm⁻¹, with 66% of its kinetic energy on S (42% on S2 and 23% on S1) and 34% on Ba. Under 40 cm⁻¹ the fit can be off by tens of cm⁻¹, and can hide a weak instability.", "At 300 K its phonons are strongly damped. Heat then also shifts their frequencies, which is left out, and can change the value by a third or more.", "In its harmonic spectrum, by frozen waves, a mode at Γ or on the zone's boundary is too soft, beside the calculation's noise, to be sure of its frequency or that it's real."]}, "run_times": {"this_property": ["Drawing of randomly displaced supercells: 1 s on 4 vCPUs (AMD EPYC).", "r²SCAN+rVV10 single point, 66 runs: from 6 s (35 atoms, 6 k-points) to 25 s (35 atoms, 3×3×3 k-mesh) on 16 vCPUs (AMD EPYC), summing to 12 min.", "r²SCAN+rVV10 single point, 36 runs: from 17 s (21 atoms, 12 k-points) to 26 s (28 atoms, 2×2×2 k-mesh) on 4 vCPUs (AMD EPYC), summing to 13 min.", "r²SCAN DFPT permittivity and Born charges with their ground state (7 atoms, 147 k-points, further k-points of its own for the field's response): 28 s on 16 vCPUs (AMD EPYC).", "phono3py and FourPhonon, phonon Boltzmann transport with three-phonon scattering and randomly sampled four-phonon processes, after a fit of force constants to given forces (7 atoms, 1,690 three-phonon q-points): 6.6 min on 16 vCPUs (AMD EPYC).", "Together these used 6.0 vCPU-hours."]}}